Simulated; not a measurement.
{"property": "how strain changes a hop's barrier", "host": "monoclinic HfO2", "formula": "HfO2", "defect": "an interstitial Sn", "symbol": "Sn_i", "method": "Plane-wave PAW DFT, in a supercell of 144 sites with one k-point away from Γ, Gaussian smearing of 0.01 eV and no symmetry, at 0 K and without vibrations, dispersion or spin–orbit coupling. The starts are the lowest form and the highest saddle of the lowest path for long-range travel that a search with elastic bands had found in r²SCAN, without strain and with an older build. r²SCAN relaxed the atoms to 0.005 eV/Å without strain, and to 0.01 at each strain of the series. The saddle, to twice those forces, came from a minimum-mode search that tested its curvature and order once but not its ends, and was mostly followed by relaxations across that mode and our own Newton steps along it. HSE06 and PBEsol each moved the atoms again, without strain. Each method has its own lattice and elastic constants, and its cutoff's middle is 570 eV in r²SCAN, 510 eV in HSE06 and 510 eV in PBEsol. Each relaxed cell was searched for lower electronic states. A strained one starts from the unstrained structure and magnetic order, so another form may come lower under strain. Dipoles come from the stress less the perfect supercell's, averaged over the defect's own symmetry. Charged formation energies have Kumagai and Oba's correction, with r²SCAN's static permittivity and its slope in the strain. Their dipoles take the band edge's own slope, in place of the program's estimated offset. A barrier is a plain difference of energies.", "known_error": "This kind missed its check against measurements. The main methods missed five measured migration volumes, all small, by 93% of their mean size on average. Only one was in a host with a gap, germanium, where r²SCAN has the right sign but over twice the size. No saddle's anisotropy was checked. A migration volume can depend on the supercell's size, mostly in oxides and Ge. In r²SCAN a larger supercell changed 13 of 77 migration volumes by over 10% and 0.5 Å³, with a median of 19% among those. Ten of them were among the 32 in oxides, and two among the five in Ge.", "definitions": "Strain and stress are positive in tension. The conventional cell's a lies along x and its b in the plane of x and y, and tensors are listed as xx, yy, zz, yz, xz and xy. The elastic dipole is minus the formation energy's slope in the strain, with the atoms' chemical potentials fixed. The relaxation volume is that energy's slope in the pressure, where 1 Å³ is 6.24 meV/GPa. It's the crystal's change of volume at a fixed number of sites. An atom's listed neighbours are only its nearest, and may leave out bonds that are over about a tenth longer. A charged defect's values depend on where its electrons go, and have the Fermi level tied to the valence band's top unless they name the conduction band. Where a strain splits either edge, dipoles and slopes take its mean. The barrier is the saddle's energy over the lowest form's, which needn't lie beside it, and leaves out the defect's formation. The migration dipole is the saddle's less the mean over the lowest form's orientations, and a positive migration volume means that pressure raises the barrier. Under biaxial strain the crystal is a film on the named plane with a free face, and under uniaxial stress a bar along the named direction with free sides, both by linear elasticity.", "notes": ["Another saddle on the path lay within 0.15 eV of this one, and could become the highest under strain.", "This charge needn't be the stable one at a given Fermi level.", "The series changes the barrier by more than the margin at which the search met another path's top. No such rival was strained, so at the larger strains this needn't be the barrier to travel.", "Without strain, one such path runs only within one plane, or any equivalent one, and the search found none as low that spreads further."], "host_crystal": {"space_group": "P2_1/c", "a_b_c_Å": {"r²SCAN": [5.113, 5.182, 5.295], "HSE06": [5.127, 5.174, 5.302], "PBEsol": [5.096, 5.177, 5.271]}, "β_in_r²SCAN_degrees": 99.5, "volume_per_atom_Å3": {"r²SCAN": 11.53, "HSE06": 11.56, "PBEsol": 11.43}, "bulk_modulus_GPa": {"r²SCAN": 195, "HSE06": 209, "PBEsol": 185}, "elastic_constants_in_r²SCAN_GPa": {"C11": 346, "C12": 180, "C13": 97, "C15": 48, "C22": 431, "C23": 173, "C25": -9, "C33": 280, "C35": 8, "C44": 96, "C46": -11, "C55": 100, "C66": 142}, "band_gap_eV": {"r²SCAN": 4.59, "HSE06": 5.72, "PBEsol": 3.97}, "gap_under_pressure_meV_per_GPa": {"r²SCAN": 5.4, "HSE06": 0.4, "PBEsol": 9.3}}, "lowest_form": {"charge": 4, "net_spin_μB": 0, "structure_in_r²SCAN": {"point_group_within_0.1_Å": "-1", "in_words": "One Sn lies between the sites, with 4 O at 1.97 to 1.99 Å, 2 O at 2.28 to 2.29 Å and 2 Hf at 2.73 Å. The host's other largest moves are Hf by 0.47 Å, Hf by 0.46 Å, O by 0.35 Å and O by 0.35 Å.", "nearest_atoms_Å": ["Sn 0.00 0.00 0.00", "O -0.07 -0.85 -1.77", "O 0.06 0.86 1.77", "O 0.58 1.69 -0.88", "O -0.58 -1.69 0.88", "O 2.02 -1.04 -0.09", "O -2.03 1.04 0.09", "Hf -2.03 -0.30 1.80", "Hf 2.03 0.30 -1.80"]}, "Bader_charges_and_volumes_in_r²SCAN": "Sn +2.43 e and 9.5 Å³; the perfect host's Hf +2.73 e and 9.8 Å³; the perfect host's O -1.36 e and 12.4 Å³", "elastic_dipole_eV": {"r²SCAN": [7.5, 30.3, 22.0, 1.0, -3.9, 13.4], "HSE06": [9.1, 30.0, 25.7, 0.8, -4.6, 13.4], "PBEsol": [7.6, 30.6, 19.1, 0.5, -2.4, 10.3]}, "relaxation_volume_Å3": {"r²SCAN": 14.3, "HSE06": 15.7, "PBEsol": 13.5}, "relaxation_volume_with_the_Fermi_level_at_the_conduction_band_Å3": {"r²SCAN": 17.7, "HSE06": 15.9, "PBEsol": 19.5}}, "saddle": {"charge": 4, "net_spin_μB": 0, "structure_in_r²SCAN": {"point_group_within_0.1_Å": "1", "in_words": "One Sn lies between the sites, with 3 O at 1.92 to 1.96 Å and 1 O at 2.18 Å. One Hf lies between the sites, with 5 O at 1.96 to 2.14 Å, 1 O at 2.32 Å and 1 Sn at 2.79 Å. A site of Hf, which in the perfect crystal has 7 neighbours at a mean 2.15 Å, is empty, with 3 O at 2.02 to 2.12 Å, 3 O at 2.27 to 2.37 Å and 1 O at 2.53 Å from its middle. The host's other largest moves are O by 0.49 Å, Hf by 0.46 Å and O by 0.45 Å.", "nearest_atoms_Å": ["Hf -0.71 0.68 1.17", "Sn 0.46 -0.89 -0.82", "O 2.32 -0.91 -1.30", "O -0.42 -0.54 -2.50", "O -1.50 1.20 -0.55", "O -1.05 -1.28 0.38", "O 0.89 1.82 1.16", "O -1.86 2.09 1.98", "O 1.15 -0.71 1.24", "O -1.36 -0.37 2.83", "O 1.41 1.74 -1.58", "O 1.09 -3.06 -1.43", "Hf 0.70 -2.14 -3.39"]}, "Bader_charges_and_volumes_in_r²SCAN": "Sn +2.36 e and 11.0 Å³; Hf +2.54 e and 9.7 Å³", "elastic_dipole_eV": {"r²SCAN": [23.6, 37.0, 31.9, 4.6, 2.5, -0.6], "HSE06": [24.5, 36.9, 36.0, 5.3, 1.7, -1.0], "PBEsol": [21.5, 36.7, 29.2, 3.9, 3.0, 0.1]}, "relaxation_volume_Å3": {"r²SCAN": 23.2, "HSE06": 24.0, "PBEsol": 22.1}, "relaxation_volume_with_the_Fermi_level_at_the_conduction_band_Å3": {"r²SCAN": 26.7, "HSE06": 24.2, "PBEsol": 28.1}}, "hop": {"largest_moves_between_its_ends": "Sn by (0.4, 2.3, -0.1) Å", "barrier_eV": {"r²SCAN": 2.44, "HSE06": 2.46, "PBEsol": 2.3}, "migration_dipole_eV": {"r²SCAN": [16.1, 6.7, 10.0, 4.6, 6.4, -0.6], "HSE06": [15.4, 6.9, 10.4, 5.3, 6.3, -1.0], "PBEsol": [14.0, 6.2, 10.1, 3.9, 5.4, 0.1]}, "migration_volume_Å3": {"r²SCAN": 8.9, "HSE06": 8.3, "PBEsol": 8.7}, "slopes_of_the_barrier": {"meV_per_%_of_biaxial_strain": {"(0 0 1)": {"r²SCAN": -113, "HSE06": -106, "PBEsol": -93}}, "meV_per_%_of_strain_under_uniaxial_stress": {"[1 0 0]": {"r²SCAN": -94, "HSE06": -84, "PBEsol": -78}}}, "classical_rates_with_an_assumed_prefactor_of_1e13_per_s": {"at_400_°C": {"log10_of_hops_per_s": {"r²SCAN": -5.3, "HSE06": -5.4, "PBEsol": -4.2}, "factor_at_1_GPa_of_pressure": {"r²SCAN": 0.38, "HSE06": 0.41, "PBEsol": 0.39}, "range_of_the_methods_in_decades": 1.2}, "at_1000_°C": {"log10_of_hops_per_s": {"r²SCAN": 3.3, "HSE06": 3.3, "PBEsol": 3.9}, "factor_at_1_GPa_of_pressure": {"r²SCAN": 0.6, "HSE06": 0.62, "PBEsol": 0.61}, "range_of_the_methods_in_decades": 0.6}}}, "agreement_of_the_methods": "Each of the defect's volumes and slopes has 3 methods. Of the 7 that aren't close to zero, they agree on every sign, and their range is a median 14% of the largest size.", "series_in_r²SCAN": {"hydrostatic_pressure": {"volume_change_%": [-1.5, 0.0, 1.5], "pressure_GPa": [2.81, 0.0, -3.03], "lowest_form": {"mean_distance_from_Sn_to_its_4_nearest_O_Å": [1.977, 1.98, 1.984]}, "saddle": {"mean_distance_from_Sn_to_its_3_nearest_O_Å": [1.935, 1.937, 1.937]}, "barrier_eV": [2.602, 2.44, 2.275]}, "biaxial_strain_on_(0 0 1)": {"strain_%": [-2.0, -1.0, 0.0, 1.0, 2.0], "stress_GPa": [-8.93, -4.41, 0.0, 4.25, 8.31], "volume_change_per_unit_strain": 1.05, "lowest_form": {"mean_distance_from_Sn_to_its_4_nearest_O_Å": [1.98, 1.98, 1.98, 1.981, 1.983]}, "saddle": {"mean_distance_from_Sn_to_its_3_nearest_O_Å": [1.921, 1.93, 1.937, 1.941, 1.944]}, "barrier_eV": [2.638, 2.548, 2.44, 2.322, 2.192]}, "uniaxial_stress_along_[1 0 0]": {"strain_%": [-1.0, 0.0, 1.0], "stress_GPa": [-2.36, 0.0, 2.48], "volume_change_per_unit_strain": 0.52, "lowest_form": {"mean_distance_from_Sn_to_its_4_nearest_O_Å": [1.981, 1.98, 1.98]}, "saddle": {"mean_distance_from_Sn_to_its_3_nearest_O_Å": [1.933, 1.937, 1.942]}, "barrier_eV": [2.537, 2.44, 2.351]}}, "run_times": ["r²SCAN relaxation and search for lower states of the perfect supercell, in the DFT code (144 atoms): 178 s on 16 vCPUs (AMD EPYC).", "r²SCAN relaxation and search for lower states, in the DFT code (145 atoms): 211 s on 16 vCPUs (AMD EPYC).", "r²SCAN relaxations and searches for lower states under strain of the perfect supercell, in the DFT code, 3 runs (144 atoms): 237 to 475 s each on 16 vCPUs (AMD EPYC).", "r²SCAN relaxations and searches for lower states under strain, in the DFT code (145 atoms): 1,403 s on 16 vCPUs (AMD EPYC).", "r²SCAN saddle search and search for lower states, in the DFT code (145 atoms): 555 s on 16 vCPUs (AMD EPYC).", "r²SCAN saddle searches and searches for lower states under strain, in the DFT code (145 atoms): 2,161 s on 16 vCPUs (AMD EPYC).", "HSE06 relaxation and search for lower states of the perfect supercell, in the DFT code (144 atoms): 42 s on one H200.", "HSE06 relaxation and search for lower states, in the DFT code (145 atoms): 41 s on one H200.", "HSE06 saddle search and search for lower states, in the DFT code (145 atoms): 99 s on one H200.", "PBEsol relaxation and search for lower states of the perfect supercell, in the DFT code (144 atoms): 105 s on 8 vCPUs (AMD EPYC).", "PBEsol relaxation and search for lower states, in the DFT code (145 atoms): 241 s on 8 vCPUs (AMD EPYC).", "PBEsol saddle search and search for lower states, in the DFT code (145 atoms): 274 s on 8 vCPUs (AMD EPYC)."]}